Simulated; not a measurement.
{"formula": "FeRu6Al5", "space_group": "Immm", "property": "magnetic moments under pressure", "method": {"name": "r²SCAN, from cells of slightly less and more volume with the shape and atoms relaxed, at 0 K", "program": "dft", "known_error": "In our tests of r²SCAN on three strongly magnetic metals, the net moment's fall with pressure was within 12% of the measured one in two of them, but three times too small in YFe₂, and in 29 crystals whose d ln m/d ln V was 1 or more, another meta-GGA found no magnetic order in half, and typically differed by a factor of two in the rest."}, "notes": ["The remaining notes are on the crystal's structure and ground state.", "r²SCAN puts the magnetic metals Cr, Fe and Co too low in energy beside many of their compounds, so one that has been made can seem unstable, most of all where that element is among its competing phases.", "r²SCAN can give a metal moments that are too large, or that the real one lacks, and can choose the wrong order."], "values": {"log_moment_slope_with_log_volume": 1.02, "hydrostatic_bulk_modulus_GPa": 224}, "structure": {"cell": {"a": 4.21, "b": 5.951, "c": 12.621}, "sites": [["Fe", "2a", 0, 0, 0], ["Ru", "4h", 0, 0.2527, 0.5], ["Ru", "8l", 0, 0.2485, 0.1651], ["Al", "2d", 0.5, 0, 0.5], ["Al", "4i", 0, 0, 0.3329], ["Al", "4j", 0.5, 0, 0.1663]], "relaxed_in": "r²SCAN", "starting_structure": "a calculated one from the Alexandria database"}, "ground_state": {"method": "r²SCAN", "program": "dft", "energy_above_hull_meV_per_atom": 6, "magnetic_order": "antiferromagnetic"}, "notes_on_the_results": {"notes": ["With 2% less and more volume (steps of 0.02 in ln V), and the shape and atoms relaxed, in the same magnetic order, the pressure changes by +4.69 and −4.29 GPa, which is a bulk modulus of 224 GPa. Each 1% of volume changes a by 0.33%, b by 0.34% and c by 0.33%.", "The integral of the spin density's size, which is 0.32 μB per atom, changes by −2.05% when squeezed and by +2.04% when stretched, so d ln m/d ln V is 1.02."]}, "run_times": {"this_property": ["r²SCAN relaxation in a fixed cell, 7 runs (24 atoms, 288 k-points, spin-polarised): from 36 s (1 step) to 4.5 min (3 steps) on 16 vCPUs (AMD EPYC), summing to 14 min."]}}